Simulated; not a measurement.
{"material": "amorphous SiO₂/largely crystalline HfO₂ with an oxide layer of 50% Ce and 50% W", "family": "dipole layers between amorphous silica and largely crystalline hafnia", "design": {"dopant": "Ce", "codopant": "W", "share": 50}, "added_cations_1e14_per_cm2": {"Ce": 3.63, "W": 3.63}, "method": "Learned potentials made this structure. NEP89 quenched the two films, and PET-MAD relaxed them, and then, with every mass set to 25 u, melted the middle of the stack at 5000 K, held it at 3200 K for 4.5 ps, cooled it to 1400 K in 9 ps and then to 100 K, and relaxed it. r²SCAN at 500 eV (PAW, Γ point, dipole correction) then relaxed it for up to 12 steps, towards 0.12 eV/Å. Atoms tagged 0 stayed where the potentials put them, and those tagged 2 moved as one body. The undoped stacks' and crystalline oxides' values were calculated beforehand in the DFT code, with the same PAW files. A threshold shift is the vacuum step of a blank, which is the same stack with a layer of HfO₂, less this stack's.", "check_against_measurements": "This method missed its check: for six elements, differences between mean shifts were 0.32 V off, where 0.25 was allowed and predicting no change gives 0.44. That supports a large change's direction, and not its size. The other quantities are unchecked. No measured shift was compared for Ce. No measured shift was compared for W.", "limits": "There is no silicon channel, gate metal or fixed charge, and the layer was put at the interface by hand. The potentials have no explicit long-range electrostatics. PET-MAD's energies favour large dipoles more than r²SCAN's do, so it probably exaggerates differences between layers. The slab's free faces can set its gap. The melt's height is fixed by an assumed volume for each oxide, which the added thickness mostly repeats.", "note": "This is one small glass. Its step scatters from glass to glass by 0.6 to 1.2 V, depending on the layer, so only the mean of many is a prediction. A state's shares are as the DFT code divides it among the atoms, and another division would give other shares.", "zero_of_the_shifts": "The blank only adds HfO₂ to HfO₂, which should shift nothing, yet its vacuum step lies 0.26 ± 0.05 V from that of the stack with no layer, for an unknown cause. So the zero of these shifts is unsure by about that much, and those from the blank were mostly more negative than the measured ones.", "threshold_shift_of_all_cells_V": {"mean": -0.465, "standard_error": 0.059, "cells": 124, "mean_from_the_stack_with_no_layer": -0.196}, "r2SCAN": {"vacuum_step_hafnia_less_silica_eV": -1.686, "slab_gap_eV": 1.488, "highest_filled_state_shares": {"Si": 0.0, "O": 0.94, "Hf": 0.05, "W": 0.0, "Ce": 0.01}, "lowest_empty_state_shares": {"Si": 0.0, "O": 0.03, "Hf": 0.0, "W": 0.0, "Ce": 0.97}, "threshold_shift_V": -0.456, "largest_force_left_eV_per_angstrom": 0.102, "dopants": {"Ce": {"effective_coordination_number": 5.93, "oxygen_bond_angstrom": 2.267, "share_of_its_oxygens_on_Si": 0.33, "share_of_its_oxygens_on_Hf": 0.62}, "W": {"effective_coordination_number": 4.68, "oxygen_bond_angstrom": 1.851, "share_of_its_oxygens_on_Si": 0.4, "share_of_its_oxygens_on_Hf": 0.3}}, "Si_O_Si_bridges": 40, "oxygens_on_one_Si": 16, "O_O_bonds": 0}, "structure_from_the_learned_potentials": {"cell_angstrom": [10.5, 10.5, 30.0], "elements": "Si Si O O O Si O Si Si O O Si O O Si O O O O O O Si O O Si Si Si Si O O O Si O O O O Si O Si O O O O O Si O O O Si O O Si O Si O O Si O O O Si O Si O O O O O Si O Si O Hf O Hf O O O O O O O O O Hf Hf Hf Hf O O O O O O O Hf Hf Hf O O O O O Hf Hf O O O O Hf O Hf O O O Hf O Hf Hf O Hf O O Hf O O O O Hf Hf Hf O Hf O O O O O Hf O Hf O O O O O W Ce W O O W O Ce O O O O O O W O Ce O Ce O O O O O O O", "tags": "1101001110111000010010110100001001100010000000110111110001011111001110111111111111212121212221121122212222212222121221221212122121211121211112221111111111111111111111111111", "positions_angstrom": [[5.48, 7.003, 17.248], [5.8, 7.576, 9.486], [6.332, 1.3, 5.14], [3.046, 5.294, 12.502], [5.314, 8.679, 8.347], [4.929, 1.329, 5.994], [4.579, 6.422, 15.982], [7.149, 3.341, 10.148], [1.705, 5.259, 11.541], [9.841, 3.925, 6.867], [5.658, 2.674, 9.843], [9.178, 1.243, 11.527], [1.088, 3.773, 11.432], [1.359, 10.039, 5.386], [8.41, 9.022, 7.334], [3.289, 8.158, 5.567], [5.456, 6.79, 6.363], [6.88, 4.539, 11.223], [3.045, 9.826, 7.58], [9.927, 9.384, 6.905], [4.56, 6.641, 9.971], [8.284, 3.799, 7.329], [2.821, 2.285, 10.16], [0.219, 1.415, 10.991], [10.483, 0.13, 6.032], [9.612, 6.932, 12.533], [7.74, 1.018, 5.914], [6.879, 6.454, 7.058], [4.402, 2.863, 6.074], [0.426, 1.409, 6.902], [5.702, 5.438, 13.471], [3.821, 6.833, 6.346], [3.861, 0.31, 5.303], [3.313, 2.595, 16.176], [7.039, 6.716, 16.961], [8.003, 7.577, 6.729], [0.567, 2.962, 7.293], [3.082, 6.84, 7.824], [1.21, 2.567, 10.35], [7.867, 2.301, 6.901], [8.279, 9.181, 8.926], [9.19, 0.723, 5.161], [6.716, 6.516, 8.677], [3.444, 5.372, 5.719], [4.472, 10.071, 8.353], [1.948, 3.514, 6.719], [2.644, 5.138, 15.069], [4.366, 0.262, 9.798], [2.856, 9.693, 5.949], [8.368, 5.93, 12.886], [8.138, 2.244, 10.805], [3.472, 5.843, 9.038], [6.666, 8.291, 10.669], [4.369, 1.602, 15.546], [8.104, 3.951, 8.92], [0.556, 2.949, 8.911], [3.469, 4.04, 6.669], [0.524, 6.199, 12.139], [7.447, 10.14, 6.696], [3.933, 1.655, 19.169], [7.119, 4.9, 12.79], [3.53, 0.664, 14.407], [0.084, 8.111, 15.3], [9.842, 7.85, 13.853], [3.98, 4.497, 8.174], [5.157, 0.792, 7.527], [2.216, 5.608, 10.029], [8.63, 10.247, 11.244], [4.373, 1.77, 10.425], [7.414, 4.981, 6.633], [8.208, 8.871, 10.521], [9.186, 7.768, 11.197], [7.48, 5.67, 20.93], [9.57, 5.256, 20.903], [9.562, 0.451, 17.31], [8.834, 0.188, 20.822], [6.168, 0.101, 20.548], [2.798, 5.47, 20.502], [4.644, 6.574, 18.61], [9.441, 2.593, 21.202], [6.036, 7.908, 21.239], [0.501, 1.592, 16.786], [2.384, 9.521, 24.852], [5.625, 2.564, 21.187], [2.381, 2.837, 23.326], [0.794, 6.376, 20.647], [5.881, 8.086, 23.332], [7.476, 1.766, 20.518], [4.132, 6.682, 22.846], [2.998, 3.894, 18.367], [9.383, 9.517, 24.856], [7.631, 9.204, 23.039], [2.381, 1.461, 24.798], [9.341, 8.039, 21.318], [2.559, 10.451, 17.455], [4.134, 0.171, 24.423], [4.015, 3.786, 20.165], [2.242, 1.948, 17.78], [2.382, 6.711, 24.801], [0.632, 9.204, 23.036], [0.635, 6.683, 22.845], [5.46, 5.278, 20.823], [0.632, 3.954, 23.033], [5.882, 2.838, 23.326], [7.633, 0.17, 24.424], [2.379, 4.269, 24.852], [7.63, 6.684, 22.845], [2.791, 2.704, 21.262], [4.131, 1.433, 22.842], [7.632, 5.421, 24.425], [0.634, 1.432, 22.84], [9.382, 2.836, 23.326], [8.726, 4.598, 17.826], [5.883, 4.265, 24.855], [7.773, 7.0, 19.536], [4.131, 5.421, 24.427], [7.633, 1.432, 22.841], [5.654, 10.303, 18.386], [0.633, 5.42, 24.424], [9.382, 6.708, 24.799], [9.83, 3.772, 19.429], [4.132, 3.955, 23.038], [2.087, 0.108, 20.844], [9.382, 8.086, 23.33], [0.126, 10.376, 18.956], [4.135, 9.207, 23.035], [9.382, 1.456, 24.794], [0.322, 7.632, 19.185], [2.383, 8.087, 23.329], [4.04, 0.729, 20.892], [0.633, 0.171, 24.422], [2.37, 7.833, 21.11], [7.763, 8.974, 20.502], [0.885, 2.416, 19.399], [5.881, 9.515, 24.86], [7.59, 9.585, 18.533], [9.383, 4.267, 24.853], [9.092, 1.55, 13.148], [4.276, 6.997, 20.587], [6.509, 1.771, 18.574], [0.247, 0.996, 20.711], [5.883, 1.455, 24.793], [7.633, 3.955, 23.036], [5.879, 6.706, 24.801], [7.625, 3.838, 19.92], [0.649, 5.193, 18.844], [3.931, 5.882, 14.067], [9.03, 6.96, 17.677], [7.576, 1.798, 14.288], [5.76, 4.251, 17.922], [4.391, 9.47, 12.051], [4.96, 0.097, 13.18], [9.721, 9.021, 16.394], [3.468, 9.093, 15.752], [8.265, 0.782, 15.59], [7.538, 3.541, 13.565], [2.522, 7.729, 17.379], [4.187, 9.391, 19.665], [0.118, 6.677, 16.134], [5.264, 8.624, 17.243], [7.239, 3.365, 17.787], [8.859, 2.039, 18.567], [2.41, 5.642, 17.321], [4.615, 1.647, 12.011], [1.952, 9.115, 19.066], [3.556, 7.536, 13.815], [6.842, 0.534, 13.121], [4.973, 0.591, 16.648], [7.432, 2.993, 16.067], [1.497, 8.814, 15.026], [5.624, 2.035, 14.606], [5.328, 9.397, 14.507]]}, "structure_after_r2SCAN": {"cell_angstrom": [10.5, 10.5, 30.0], "elements": "Si Si O O O Si O Si Si O O Si O O Si O O O O O O Si O O Si Si Si Si O O O Si O O O O Si O Si O O O O O Si O O O Si O O Si O Si O O Si O O O Si O Si O O O O O Si O Si O Hf O Hf O O O O O O O O O Hf Hf Hf Hf O O O O O O O Hf Hf Hf O O O O O Hf Hf O O O O Hf O Hf O O O Hf O Hf Hf O Hf O O Hf O O O O Hf Hf Hf O Hf O O O O O Hf O Hf O O O O O W Ce W O O W O Ce O O O O O O W O Ce O Ce O O O O O O O", "tags": "1101001110111000010010110100001001100010000000110111110001011111001110111111111111212121212221121122212222212222121221221212122121211121211112221111111111111111111111111111", "positions_angstrom": [[5.558, 6.805, 17.034], [5.79, 7.568, 9.485], [6.332, 1.3, 5.14], [3.075, 5.111, 12.369], [5.314, 8.679, 8.347], [4.929, 1.329, 5.994], [4.63, 6.241, 15.793], [7.18, 3.247, 10.109], [1.694, 5.158, 11.471], [9.841, 3.925, 6.867], [5.681, 2.605, 9.809], [9.234, 1.139, 11.442], [1.053, 3.687, 11.406], [1.359, 10.039, 5.386], [8.41, 9.022, 7.334], [3.289, 8.158, 5.567], [5.456, 6.79, 6.363], [6.908, 4.418, 11.199], [3.045, 9.826, 7.58], [9.927, 9.384, 6.905], [4.549, 6.627, 9.968], [8.284, 3.799, 7.329], [2.842, 2.288, 10.123], [0.267, 1.306, 10.905], [10.483, 0.13, 6.032], [9.625, 6.834, 12.431], [7.74, 1.018, 5.914], [6.879, 6.454, 7.058], [4.402, 2.863, 6.074], [0.426, 1.409, 6.902], [5.742, 5.294, 13.39], [3.821, 6.833, 6.346], [3.861, 0.31, 5.303], [3.334, 2.37, 15.974], [7.098, 6.447, 16.755], [8.003, 7.577, 6.729], [0.567, 2.962, 7.293], [3.082, 6.84, 7.824], [1.224, 2.502, 10.313], [7.867, 2.301, 6.901], [8.279, 9.181, 8.926], [9.19, 0.723, 5.161], [6.716, 6.516, 8.677], [3.444, 5.372, 5.719], [4.472, 10.071, 8.353], [1.948, 3.514, 6.719], [2.695, 4.943, 14.946], [4.338, 0.241, 9.787], [2.856, 9.693, 5.949], [8.402, 5.831, 12.824], [8.174, 2.116, 10.707], [3.466, 5.835, 9.028], [6.68, 8.258, 10.666], [4.417, 1.394, 15.37], [8.104, 3.951, 8.92], [0.556, 2.949, 8.911], [3.469, 4.04, 6.669], [0.556, 6.12, 12.095], [7.447, 10.14, 6.696], [4.02, 1.406, 18.934], [7.177, 4.78, 12.746], [3.583, 0.431, 14.254], [0.131, 7.973, 15.132], [9.831, 7.794, 13.718], [3.98, 4.497, 8.174], [5.157, 0.792, 7.527], [2.187, 5.555, 9.973], [8.724, 10.125, 11.238], [4.378, 1.747, 10.396], [7.414, 4.981, 6.633], [8.23, 8.791, 10.494], [9.193, 7.63, 11.081], [7.539, 5.459, 20.727], [9.637, 5.038, 20.686], [9.595, 0.256, 17.122], [8.929, -0.05, 20.609], [6.253, -0.152, 20.365], [2.873, 5.273, 20.195], [4.732, 6.366, 18.393], [9.518, 2.363, 20.993], [6.139, 7.644, 21.019], [0.535, 1.385, 16.57], [2.465, 9.279, 24.633], [5.699, 2.322, 20.971], [2.463, 2.594, 23.107], [0.843, 6.176, 20.433], [5.962, 7.843, 23.113], [7.56, 1.518, 20.352], [4.213, 6.44, 22.627], [2.993, 3.654, 18.139], [9.464, 9.275, 24.638], [7.712, 8.962, 22.82], [2.462, 1.218, 24.58], [9.43, 7.784, 21.093], [2.653, 10.233, 17.236], [4.215, -0.071, 24.205], [4.125, 3.563, 19.892], [2.273, 1.709, 17.565], [2.463, 6.469, 24.582], [0.713, 8.962, 22.817], [0.716, 6.441, 22.626], [5.523, 5.057, 20.606], [0.713, 3.712, 22.814], [5.963, 2.595, 23.107], [7.714, -0.072, 24.206], [2.461, 4.027, 24.634], [7.712, 6.442, 22.627], [2.911, 2.482, 21.023], [4.212, 1.191, 22.623], [7.714, 5.178, 24.206], [0.716, 1.19, 22.622], [9.463, 2.594, 23.107], [8.738, 4.369, 17.644], [5.964, 4.023, 24.636], [7.855, 6.762, 19.309], [4.213, 5.178, 24.208], [7.714, 1.19, 22.623], [5.722, 10.08, 18.183], [0.714, 5.178, 24.205], [9.464, 6.465, 24.58], [9.891, 3.556, 19.226], [4.214, 3.713, 22.819], [2.17, -0.11, 20.626], [9.463, 7.844, 23.111], [0.22, 10.182, 18.738], [4.216, 8.965, 22.816], [9.463, 1.214, 24.576], [0.396, 7.412, 18.952], [2.464, 7.845, 23.11], [4.122, 0.514, 20.678], [0.714, -0.071, 24.203], [2.431, 7.61, 20.896], [7.846, 8.743, 20.286], [0.942, 2.209, 19.194], [5.963, 9.272, 24.641], [7.676, 9.37, 18.337], [9.464, 4.025, 24.634], [9.15, 1.457, 13.06], [4.348, 6.786, 20.371], [6.597, 1.506, 18.414], [0.336, 0.778, 20.499], [5.964, 1.213, 24.574], [7.714, 3.713, 22.817], [5.96, 6.464, 24.582], [7.691, 3.602, 19.744], [0.676, 4.986, 18.59], [3.958, 5.699, 13.911], [9.126, 6.688, 17.467], [7.609, 1.658, 14.15], [5.703, 3.92, 17.954], [4.424, 9.34, 11.87], [5.017, -0.06, 13.01], [9.768, 8.821, 16.262], [3.551, 8.882, 15.543], [8.29, 0.611, 15.436], [7.622, 3.442, 13.535], [2.598, 7.525, 17.183], [4.273, 9.144, 19.467], [0.192, 6.509, 15.909], [5.362, 8.423, 17.025], [7.245, 3.139, 17.684], [8.909, 1.847, 18.362], [2.468, 5.441, 17.157], [4.613, 1.563, 11.976], [2.025, 8.906, 18.853], [3.567, 7.353, 13.656], [6.895, 0.425, 12.944], [5.055, 0.394, 16.457], [7.367, 2.786, 15.955], [1.539, 8.678, 14.863], [5.649, 1.863, 14.431], [5.41, 9.207, 14.299]]}, "run_times": ["melt and quench of 2 cells with the learned potential PET-MAD, 64 runs (172 atoms): 3,196 to 5,453 s each on 4 vCPUs (AMD EPYC).", "r²SCAN relaxation, 128 runs (172 atoms): 432 to 8,788 s each on 16 vCPUs (AMD EPYC, Intel Xeon).", "HSE06 single point, 4 runs (172 atoms): 599 to 1,943 s each on 16 vCPUs (AMD EPYC, Intel Xeon)."]}